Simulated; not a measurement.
{"formula": "SrTaO3", "space_group": "Pnma", "property": "plasma frequency and Fermi velocity", "method": {"name": "r²SCAN", "program": "The DFT code and BoltzTraP2 26.3.1", "known_error": "In our tests on 28 metals, its plasma frequencies missed the measured ones by 13% in the median and were mostly too high, most of all in the magnets Fe and FeSn, at 1.7 and 2.6 times the measured."}, "notes": ["BoltzTraP2 interpolated the bands from 936 irreducible k-points. The sums over the Fermi surface are at 300 K, without spin–orbit coupling. The plasma frequency is Drude's, unscreened. All electrons are taken to have one mean free path λ, which isn't calculated. Correlations that make electrons heavier are left out."], "values": {"plasma_frequency_eV": 4.94, "rms_fermi_velocity_1e5_m_per_s": 7.28, "resistivity_times_mean_free_path_1e-16_ohm_m2": 14.8, "lowest_plasma_frequency_eV": 4.91, "highest_plasma_frequency_eV": 4.97, "resistivity_times_mean_free_path_along_best_axis_1e-16_ohm_m2": 14.6, "resistivity_times_mean_free_path_along_worst_axis_1e-16_ohm_m2": 15.0}, "structure": {"cell": {"a": 5.68, "b": 8.082, "c": 5.686}, "sites": [["Sr", "4c", 0.005, 0.25, 0.4997], ["Ta", "4a", 0, 0, 0], ["O", "4c", 0.4988, 0.25, 0.4864], ["O", "8d", 0.2256, 0.5068, 0.2743]], "relaxed_in": "r²SCAN", "starting_structure": "a calculated one from the Open Quantum Materials Database"}, "ground_state": {"method": "r²SCAN", "program": "dft", "energy_above_hull_meV_per_atom": 72, "magnetic_order": "none"}, "notes_on_the_results": {"notes": ["The plasma frequency is 4.97 eV along b, 4.94 along a and 4.91 along c, with a root mean square of 4.94. On their own k-mesh, these sums have 0.23 states per eV and atom at the Fermi level.", "The resistivity times λ is 14.6 × 10⁻¹⁶ Ω m² along a, 14.7 along c and 15.0 along b, with a harmonic mean of 14.8."]}, "run_times": {"this_property": ["r²SCAN single point with band energies, 7 runs (20 atoms, 200 k-points): from 13 s (bands at 60 k-points) to 50 s (bands at 936 k-points) on 16 vCPUs (AMD EPYC), summing to 3.7 min.", "BoltzTraP2, band interpolation and Boltzmann transport, 4 runs (20 atoms, 6 bands): from 5 s (365 irreducible k-points) to 8 s (936 irreducible k-points) on 4 vCPUs (AMD EPYC), summing to 25 s.", "Together these used 61 vCPU-minutes."]}}